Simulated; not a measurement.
{"formula": "CoRh2Pt6", "space_group": "C2/m", "property": "electric field gradients and quadrupole couplings", "method": {"name": "r²SCAN", "program": "dft", "known_error": "These runs use the DFT code's usual PAW data, as the ground state did."}, "notes": ["The gradients are for atoms at rest. Vzz is the tensor's principal value of largest size. A coupling is the size of eQVzz/h, for the isotope's tabulated quadrupole moment Q (Stone, IAEA, INDC(NDS)-0833, 2021). A site's number counts its element's sites in the structure's order.", "Spin–orbit coupling is left out, which can move the gradients at and beside Pt. In our tests it moved some heavy elements' by next to nothing, and Bi's in Bi₂Se₃ by over half.", "The gradients are those of the magnetic state, whose order, uneven filling of the orbitals or slight distortion can give a site a gradient or an asymmetry that the structure's symmetry forbids. Where it makes a site's atoms differ, the largest is given. An NQR line leaves out the hyperfine field of that order, which would split it.", "The remaining notes are on the crystal's structure and ground state.", "r²SCAN puts the magnetic metals Cr, Fe and Co too low in energy beside many of their compounds, so one that has been made can seem unstable, most of all where that element is among its competing phases.", "The magnetic orders were compared without spin–orbit coupling, which is strong on Rh, and can change which is lowest.", "r²SCAN can give a metal moments that are too large, or that the real one lacks, and can choose the wrong order."], "caution": "Some of these results are doubtful; see the notes after them.", "values": {"sites": {"Co": {"Vzz_1e21_V_per_m2": 5.57, "asymmetry": 0.22, "isotope": "59Co", "quadrupole_coupling_size_MHz": 56.6, "highest_NQR_line_MHz": 12.1}, "Rh": {"Vzz_1e21_V_per_m2": 2.09, "asymmetry": 0.85}, "Pt1": {"Vzz_1e21_V_per_m2": 4.22, "asymmetry": 0.02, "Vzz_axis": "at 40° to its shortest bond (to Co)"}, "Pt2": {"Vzz_1e21_V_per_m2": 4.46, "asymmetry": 0.06, "Vzz_axis": "at 41° to its shortest bond (to Rh)"}, "Pt3": {"Vzz_1e21_V_per_m2": 5.06, "asymmetry": 0.09, "Vzz_axis": "at 40° to its shortest bond (to Rh)"}}}, "structure": {"cell": {"a": 14.293, "b": 2.744, "c": 8.257, "beta": 125.4}, "sites": [["Co", "2a", 0, 0, 0], ["Rh", "4i", 0.3349, 0, 0.6712], ["Pt", "4i", 0.0027, 0, 0.3273], ["Pt", "4i", 0.3317, 0, 0.3342], ["Pt", "4i", 0.3391, 0, 0.9973]], "relaxed_in": "r²SCAN", "starting_structure": "a calculated one from the Alexandria database"}, "ground_state": {"method": "r²SCAN", "program": "dft", "energy_above_hull_meV_per_atom": 26, "magnetic_order": "antiferromagnetic"}, "notes_on_the_results": {"notes": ["At Pt1, a coarser mesh of k-points changes the gradient by 5%.", "At Pt2, a coarser mesh of k-points changes the gradient by 7%.", "By Löwdin's projections in the DFT code, Pt1's d orbitals hold 8.93 electrons, and dxy + dx²−y² − (dxz + dyz)/2 − dz² is −0.02, with z along the axis of Vzz; Pt2's d orbitals hold 8.93 electrons, and dxy + dx²−y² − (dxz + dyz)/2 − dz² is 0.00, with z along the axis of Vzz; Pt3's d orbitals hold 8.96 electrons, and dxy + dx²−y² − (dxz + dyz)/2 − dz² is −0.06, with z along the axis of Vzz. These counts move charge from anions to cations, so they compare only between sites with like neighbours, and to about 0.03 electron. A positive imbalance makes Vzz more positive, but uneven p orbitals, which aren't counted, often outweigh it.", "The gradient at Pt1, Pt2 and Pt3 is what is left of large parts that cancel.", "At Co and Rh, a coarser mesh of k-points may change the gradient by up to a quarter, or by 0.04 × 10²¹ V/m² where it is small.", "We haven't compared a gradient at Pt1, Pt2 and Pt3 with measurement, so the known error doesn't cover it.", "Where the asymmetry is near 1, Vzz's sign and axis say little.", "The remaining notes are on the crystal's structure and ground state.", "The crystal lies 26 meV per atom above another structure of this formula, one built by analogy with a form of Fe₂CoPt₆, in space group Fmmm."]}, "run_times": {"this_property": ["r²SCAN single point with electric field gradients (18 atoms, 768 k-points, spin-polarised): 1.9 min on 16 vCPUs (Intel Xeon).", "r²SCAN single point with electric field gradients on a coarser k-mesh as a check (18 atoms, 324 k-points, spin-polarised): 67 s on 16 vCPUs (Intel Xeon).", "r²SCAN single point (18 atoms, 324 k-points, spin-polarised): 2.1 min on 16 vCPUs (Intel Xeon).", "Together these used 82 vCPU-minutes."]}}